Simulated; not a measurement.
{"formula": "AgBiIn4S8", "space_group": "R3m", "property": "phonon spectrum", "method": {"name": "harmonic phonons by finite displacements in r²SCAN", "program": "The DFT code for the forces and phonopy 4.13 for the dynamical matrices, with our own scripts for the force constants, their interpolation and the sums", "known_error": "In our tests of r²SCAN on insulators without moments, the highest optical frequency at Γ, without any longitudinal shift, was typically 1.3% from the measured one (91 crystals) and the entropy at 298 K 1.2% (62), with nine in ten within about 6 and 4%, but one soft polar mode was 30% too low. Those tests had phonopy's usual interpolation, and not this one, which hasn't been tested against measurement. It's least sure for the softest sound waves, which it can make too stiff or too soft, and so for the displacements, above all in layers, chains or molecules."}, "notes": ["The force constants are from frozen waves at 4 distinct wavevectors, on a superlattice that is at least 15 Å across.", "The LO–TO splitting is from Born charges and ε∞ found by perturbation theory with r²SCAN.", "The sums over the modes are given whether or not the crystal survives to each temperature, and leave out anharmonicity and thermal expansion.", "An instability between the calculated wavevectors could be missed, as could a weak one to a uniform strain.", "The Debye temperature is that of a Debye spectrum with the same mean frequency, and can lie far from the usual one, which rests on the sound waves.", "Wavevectors q are in the reciprocal axes of the conventional cell.", "The vibrations are calculated without spin–orbit coupling, which can shift them with such heavy atoms.", "The remaining notes are on the crystal's structure and ground state.", "r²SCAN puts Cu's and Ag's filled d levels too high, so such a compound's gap is typically 0.6 to 1.1 eV too narrow, and can close."], "structure": {"cell": {"a": 7.782, "c": 19.203}, "sites": [["Ag", "3a", 0, 0, 0], ["Bi", "3a", 0, 0, 0.3663], ["In", "3a", 0, 0, 0.7494], ["In", "9b", 0.1595, 0.8405, 0.2069], ["S", "3a", 0, 0, 0.1308], ["S", "3a", 0, 0, 0.6152], ["S", "9b", 0.1611, 0.8389, 0.4648], ["S", "9b", 0.1732, 0.8268, 0.9487]], "relaxed_in": "r²SCAN", "starting_structure": "a calculated one from the Alexandria database"}, "values": {"has_imaginary_modes": false, "highest_frequency_cm-1": 342, "optical_frequencies_at_gamma_cm-1": [40, 40, 45, 60, 64, 64, 74, 74, 83, 88, 88, 146, 146, 148, 163, 168, 168, 168, 171, 189, 189, 200, 200, 209, 209, 218, 225, 247, 247, 263, 263, 264, 286, 286, 302, 302, 302, 326, 342], "frequencies_at_zone_boundary_cm-1": {"q = (1/2, 0, 1/2)": [29, 30, 37, 46, 51, 62, 65, 66, 68, 70, 90, 106, 111, 111, 121, 125, 130, 155, 155, 168, 175, 186, 196, 201, 206, 212, 217, 228, 236, 236, 243, 247, 262, 263, 267, 286, 295, 300, 311, 321, 329, 337], "q = (0, 1/2, 1)": [35, 41, 50, 50, 56, 66, 69, 70, 75, 75, 90, 97, 106, 109, 120, 121, 132, 144, 151, 168, 182, 186, 191, 203, 206, 225, 226, 227, 233, 243, 248, 253, 261, 265, 265, 283, 295, 299, 310, 318, 325, 334], "q = (0, 0, 3/2)": [35, 35, 43, 43, 45, 67, 67, 70, 70, 70, 77, 101, 101, 106, 114, 138, 138, 151, 151, 160, 176, 176, 179, 201, 201, 219, 228, 238, 238, 249, 251, 251, 258, 258, 286, 286, 290, 299, 299, 314, 328, 339]}, "dispersion_cm-1": {"(ζ, 0, 0)": {"ζ = 0": [0, 0, 0, 40, 40, 45, 60, 64, 64, 74, 74, 83, 88, 89, 146, 146, 148, 163, 168, 168, 169, 171, 189, 189, 200, 208, 209, 218, 225, 241, 247, 249, 263, 264, 264, 286, 300, 302, 302, 321, 326, 342], "ζ = 3/4*": [30, 41, 42, 50, 51, 61, 67, 68, 71, 71, 86, 91, 99, 102, 127, 134, 138, 154, 155, 172, 175, 183, 185, 195, 201, 219, 220, 233, 236, 242, 247, 250, 262, 262, 269, 286, 295, 299, 307, 316, 326, 338], "ζ = 3/2": [35, 41, 50, 50, 56, 66, 69, 70, 75, 75, 90, 97, 106, 109, 120, 121, 132, 144, 151, 168, 182, 186, 191, 203, 206, 225, 226, 227, 233, 243, 248, 253, 261, 265, 265, 283, 295, 299, 310, 318, 325, 334]}, "(ζ, ζ, 0)": {"ζ = 0": [0, 0, 0, 40, 40, 45, 60, 64, 64, 74, 74, 83, 88, 89, 146, 146, 148, 163, 168, 168, 169, 171, 189, 189, 200, 208, 209, 218, 225, 241, 247, 249, 263, 264, 264, 286, 300, 302, 302, 321, 326, 342], "ζ = 1/3*": [31, 45, 47, 48, 56, 62, 65, 66, 71, 75, 99, 101, 106, 113, 118, 120, 135, 143, 156, 178, 180, 187, 190, 194, 205, 218, 225, 231, 234, 241, 242, 249, 262, 263, 267, 282, 295, 299, 312, 320, 326, 334], "ζ = 1/2": [35, 41, 50, 50, 56, 66, 69, 70, 75, 75, 90, 97, 106, 109, 120, 121, 132, 144, 151, 168, 182, 186, 191, 203, 206, 225, 226, 227, 233, 243, 248, 253, 261, 265, 265, 283, 295, 299, 310, 318, 325, 334]}, "(0, 0, ζ)": {"ζ = 0": [0, 0, 0, 40, 40, 45, 60, 64, 64, 74, 74, 83, 88, 88, 146, 146, 148, 168, 168, 168, 171, 189, 189, 200, 200, 209, 209, 212, 225, 225, 247, 247, 263, 263, 286, 286, 292, 302, 302, 308, 326, 342], "ζ = 3/4*": [24, 24, 43, 43, 45, 56, 65, 65, 68, 71, 71, 84, 94, 94, 139, 143, 143, 165, 168, 168, 173, 173, 173, 201, 201, 222, 222, 224, 224, 234, 249, 249, 262, 262, 285, 285, 292, 301, 301, 311, 327, 341], "ζ = 3/2": [35, 35, 43, 43, 45, 67, 67, 70, 70, 70, 77, 101, 101, 106, 114, 138, 138, 151, 151, 160, 176, 176, 179, 201, 201, 219, 228, 238, 238, 249, 251, 251, 258, 258, 286, 286, 290, 299, 299, 314, 328, 339]}}, "density_of_states": {"bin_width_cm-1": 20, "percent_of_modes": [0, 4, 8, 12, 5, 5, 6, 5, 6, 6, 6, 8, 7, 7, 6, 5, 5, 0]}, "mean_frequency_cm-1": 175, "mean_frequency_by_element_cm-1": {"Ag": 76, "Bi": 85, "In": 112, "S": 230}, "debye_temperature_of_the_mean_frequency_K": 336, "widest_gap_cm-1": 0, "zero_point_energy_meV_per_atom": 32.6, "vibrational_free_energy_meV_per_atom": {"50 K": 32, "100 K": 27, "200 K": 6, "298 K": -25, "600 K": -163, "1000 K": -404}, "vibrational_entropy_J_per_K_mol_atoms": {"50 K": 5.1, "100 K": 13.0, "200 K": 25.9, "298 K": 34.8, "600 K": 51.5, "1000 K": 64.1}, "isochoric_heat_capacity_J_per_K_mol_atoms": {"50 K": 7.8, "100 K": 15.1, "200 K": 21.4, "298 K": 23.2, "600 K": 24.5, "1000 K": 24.8}, "isochoric_specific_heat_at_298_K_J_per_g_K": 0.314, "mean_on_site_force_constant_N_per_m": {"Ag": 47, "Bi": 132, "In": 114, "S": 109}, "rms_displacement_along_one_axis_at_298_K_Å": {"Ag": 0.143, "Bi": 0.114, "In": 0.115, "S": 0.107}, "rms_displacement_along_one_axis_at_0_K_Å": {"Ag": 0.05, "Bi": 0.037, "In": 0.043, "S": 0.053}, "rms_displacement_by_axis_at_298_K_Å": {"Ag": {"c": 0.14, "perpendicular to c": 0.144}, "Bi": {"c": 0.095, "perpendicular to c": 0.123}, "In": {"c": 0.124, "perpendicular to c": 0.11}, "S": {"c": 0.111, "perpendicular to c": 0.105}}}, "ground_state": {"method": "r²SCAN", "program": "dft", "energy_above_hull_meV_per_atom": 22, "magnetic_order": "none"}, "notes_on_the_results": {"notes": ["For the interpolation, each force constant, apart from the dipoles' part, which is summed by Ewald's method, is shared among its pair's periodic images, with weights that fall as the seventh power of their distance, and the shares are then adjusted to meet Born and Huang's conditions of rotational invariance and zero stress. That leaves the modes at the superlattice's own wavevectors as they were calculated.", "The optical frequencies at Γ are without the shift of the longitudinal modes, which takes none above the highest.", "The zone's boundary is listed only where a wave doubles the cell. The softest mode there has 36% of its kinetic energy on In, 25% on Bi, 22% on Ag and 17% on S, and moves the atoms mostly along c. Ag moves furthest.", "The spectrum has no gap wider than 6 cm⁻¹.", "The dispersion's lines are in the reciprocal axes of the conventional cell, and run from Γ up to the wave that doubles the primitive cell. A point with * is interpolated, which is least sure for the lowest branches, and can make a real mode imaginary, or an imaginary one real. At ζ = 0 the longitudinal modes have their shift for that direction."]}, "run_times": {"this_property": ["r²SCAN single point (14 atoms, 6×6×6 k-mesh): 45 s on 4 vCPUs (AMD EPYC).", "r²SCAN single point, 83 runs: from 22 s (14 atoms, 6×6×6 k-mesh) to 69 s (28 atoms, 108 k-points) on 16 vCPUs, summing to 68 min.", "r²SCAN DFPT permittivity and Born charges with their ground state (14 atoms, 5×5×5 k-mesh, 7×7×7 k-mesh for the density and further k-points of its own for the field's response): 81 s on 16 vCPUs (AMD EPYC).", "phonopy, phonon spectrum and thermal properties from given force constants (14 atoms): 4 s on 4 vCPUs (AMD EPYC).", "phonopy, phonon spectrum and thermal properties from given force constants (14 atoms): 22 s on 1 vCPU (Intel Xeon).", "phonopy, phonon density of states from given force constants (14 atoms): 8 s on 1 vCPU (Intel Xeon).", "phonopy, phonon dispersion from given force constants (14 atoms): 1 s on 1 vCPU (Intel Xeon).", "Together these used 19 vCPU-hours."]}}